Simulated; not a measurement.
{"formula": "NpGe2F8", "space_group": "C2/m", "property": "orbital make-up of the electronic states", "method": {"name": "r²SCAN+rVV10, with Löwdin's projections of the states", "program": "our DFT code", "known_error": "In our tests on 61 crystals, our DFT code and VASP agreed within 0.05 eV on a centre and 1 point on a share nine times in ten, but another choice of orbitals often changes a share by 10 to 60% of itself, and typically moves a centre by 0.1 eV, or by 0.3 for an early metal's d and 0.7 for a metal's p."}, "notes": ["Our DFT code projects the states on free atoms' orbitals, made orthogonal by Löwdin's method, and our own script averages over energy, so counts and shares are approximate.", "A shell's centre is the mean energy of the middle 80% of its filled states, over all its element's atoms, and its marks are the means around their 10% and 90% points. Its count includes its share of the bonds, so a formally empty shell has one too.", "What a shell has below the lowest energy that is counted, as in the 2s bands of N, O and F, is left out, so its count can be short.", "Energies are from the valence-band top, and states are counted down to −12 eV, or −17 for Ge 4s. A shell may have gaps between its marks, so its centre is a mean and needn't be a level. Weight in a distant band can pull a mark far out, and the centre too.", "In reality the 5f states of Np are much changed by spin–orbit coupling and by correlation, which are left out, so their figures are only a rough guide.", "The shares of the highest filled and the lowest empty state are means over any states that are degenerate with them. Those within 0.3 eV can differ, since a flatter band nearby can outweigh that state.", "The rest of the states lies in shells that aren't named, such as most elements' outer s, or in no orbital, as between the atoms. Most metals' empty p shells aren't projected on, so their neighbours' counts and shares take in part of that weight.", "The d shell of Np is wide enough to take in part of the neighbours' states, so its weight in the filled states can be too high.", "The remaining notes are on the crystal's structure and ground state.", "A partly filled 5f shell has several states in r²SCAN, and a calculation can end in one that is up to 0.1 eV per atom above the lowest, with another gap and another ranking of the magnetic orders.", "The ground state's moments on neptunium are the spins alone, without the orbital moments that spin–orbit coupling brings. The real moments on neptunium, and their order, may be quite different, or they may vanish.", "r²SCAN puts the filled 5f levels of neptunium too high and the empty ones too low, so the real gap may be much wider than r²SCAN's, as it was by 1.5 to 2 eV in our tests of three dioxides.", "r²SCAN+rVV10 can choose the wrong magnetic order, or give one to a crystal that really has none."], "caution": "The crystal's structure or ground state is in some doubt; see the notes after the results.", "structure": {"cell": {"a": 13.361, "b": 5.021, "c": 4.767, "beta": 98.35}, "sites": [["Np", "2a", 0, 0, 0], ["Ge", "4i", 0.3348, 0, 0.4088], ["F", "4i", 0.1441, 0, 0.8739], ["F", "4i", 0.4207, 0, 0.1396], ["F", "8j", 0.083, 0.2472, 0.3686]], "relaxed_in": "r²SCAN+rVV10", "starting_structure": "a calculated one from the Alexandria database"}, "values": {"filled_shells": {"Np 6d": {"electrons_per_atom": 1.1, "centre_eV": -5.12, "lower_mark_eV": -6.7, "upper_mark_eV": -3.1}, "Np 5f": {"electrons_per_atom": 3.7, "centre_eV": -0.81, "lower_mark_eV": -4.1, "upper_mark_eV": 0.0}, "Ge 4s": {"electrons_per_atom": 1.6, "centre_eV": -4.1, "lower_mark_eV": -8.5, "upper_mark_eV": -0.5}, "Ge 4p": {"electrons_per_atom": 1.0, "centre_eV": -3.68, "lower_mark_eV": -6.1, "upper_mark_eV": -0.7}, "F 2p": {"electrons_per_atom": 5.5, "centre_eV": -4.24, "lower_mark_eV": -6.4, "upper_mark_eV": -2.9}}, "shares_within_0.3_eV_of_the_valence_band_top_percent": {"Np 5f": 85, "F 2p": 10, "Ge 4s": 2, "Ge 4p": 1, "the rest": 1}, "shares_within_0.3_eV_of_the_conduction_band_bottom_percent": {"Np 5f": 92, "F 2p": 7, "Ge 4p": 1, "the rest": 1}, "shares_of_the_highest_filled_state_percent": {"Np 5f": 78, "F 2p": 14, "Ge 4s": 5, "Ge 4p": 3, "the rest": 1}, "shares_of_the_lowest_empty_state_percent": {"Np 5f": 93, "F 2p": 5, "Ge 4p": 1, "the rest": 1}, "other_spins_edge_below_the_valence_band_top_eV": 0.18, "other_spins_edge_above_the_conduction_band_bottom_eV": 0.71, "top_and_bottom_have_opposite_spins": false}, "ground_state": {"method": "r²SCAN+rVV10", "program": "our DFT code", "energy_above_hull_meV_per_atom": 87, "magnetic_order": "ferromagnetic", "kind_of_order_is_decided_in_this_method": false}, "notes_on_the_results": {"notes": ["The remaining notes are on the crystal's structure and ground state.", "The crystal's relaxation moved far from the starting structure.", "The magnetic order is undecided, since the lowest states are too close to rank with confidence.", "The gap depends on the order: in r²SCAN+rVV10 and on the same k-points, another state, with opposed spins and no net moment, has a gap that is 0.07 eV wider."]}, "run_times": {"this_property": ["Our DFT code, r²SCAN+rVV10 single point with density of states (11 atoms, 6×6×6 k-mesh, 12×12×12 k-mesh for the density of states, spin-polarised): 2.2 min on 16 vCPUs (Intel Xeon)."]}}